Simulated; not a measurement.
{"material": "amorphous C₅₉H₄₁ at 1.991 g/cm³", "family": "covalent amorphous films", "design": {"base": "C", "second": "H", "second_percent": 41, "third": null, "third_percent": 0, "fourth": null, "fourth_percent": 0, "packing": 80}, "nominal_atomic_percent": {"C": 59.0, "H": 41.0}, "method": "One cell of this glass, which learned potentials quenched from the melt and DFT then relaxed. One cell's values scatter about the glass's. Springs hindered gas molecules from forming while it was hot, and where there is Si they also hinder any O from bonding to C or H. The density is an input. So fast a quench leaves far more dangling bonds than a real film has, and the composition may really crystallise or unmix. VASP then calculated the cells in r²SCAN+rVV10 at one k-point, without spin. A cell counts as relaxed if no force is over 0.15 eV/Å. A learned potential proposes how the ions follow a strain or a field, and directions in which it slides are pinned. That can leave one cell's modulus a fifth too high. The moduli are Voigt's averages, an upper bound. Neighbours are counted within 0.4 Å of the sum of their covalent radii but not across four-membered rings, and their means are over the atoms other than hydrogen. The mean bond length averages each kind of bond's median, and leaves out bonds to hydrogen. The formation energy is from the elements' crystals and molecules, whose runs had their own cutoff and k-meshes, with no correction. The electrons' responses are plain r²SCAN's. The spectrum is of independent electrons on a finer mesh, with the empty bands raised by HSE06's shift. The index is at 633 nm, from ε∞ in a finite field, with that spectrum's dispersion. A defect's absorption can pull a cell's index below √ε∞.", "check_against_measurements": {"summary": "Against measurements on deposited films, at their measured densities, this method's mean error, and its root-mean-square error in a change, were: Young's modulus 15% high and 31% (9 cases, and 4 with no value); index 31% high and 76% (10 cases, and 7 with no value); dielectric constant κ 4% low and 23% (13 cases, and 1 with no value). Over amorphous materials of all sorts, they were 1% high and 2% for 50 bond lengths, and 1% high and 13% for 53 coordination numbers. The index did no better than predicting no change. No formation energy or thermal conductivity was compared.", "properties": {"Young's modulus": {"bar": "missed, with an error in a change of 31%, against a bar of 22% and 143% for predicting no change", "least_change_taken_as_resolved": "37%"}, "dielectric constant κ": {"bar": "missed, with an error in a change of 23%, against a bar of 15% and 40% for predicting no change", "least_change_taken_as_resolved": "27%"}, "mean bond length": {"bar": "missed, with an error in a change of 2.7% among films, against a bar of 2% and 22% for predicting no change", "least_change_taken_as_resolved": "4%"}, "mean coordination number": {"bar": "missed, with an error in a change of 13% (15% among films), against a bar of 10% and 69% for predicting no change", "least_change_taken_as_resolved": "17%"}}, "failed": {"refractive index": "an error in a change of 76%, against a bar of 3.5% and 18% for predicting no change"}}, "atoms_in_the_cell": {"C": 84, "H": 58}, "density_g_per_cm3": 1.991, "youngs_modulus_gpa": 187.474, "mean_coordination": 3.429, "mean_bond_length_angstrom": 1.47, "formation_energy_ev_per_atom": 0.159, "pressure_gpa": 8.855, "bulk_modulus_gpa": 136.317, "shear_modulus_gpa": 73.763, "failures": [], "structure_from_the_learned_potential": {"cubic_cell_side_angstrom": 9.62, "positions_angstrom": {"C": [[2.266, 4.0, 7.474], [8.193, 7.359, 5.065], [5.428, 3.852, 8.86], [3.281, 7.092, 4.331], [0.279, 8.919, 8.902], [9.155, 2.588, 3.254], [2.264, 4.946, 4.317], [0.709, 0.151, 5.054], [2.468, 1.985, 8.898], [4.409, 9.266, 4.664], [5.155, 3.426, 6.358], [9.461, 4.745, 1.974], [9.351, 5.27, 5.989], [5.669, 7.281, 0.68], [8.359, 3.047, 6.142], [8.994, 5.536, 7.478], [2.074, 8.314, 0.735], [9.26, 9.383, 4.288], [6.038, 1.305, 8.482], [7.164, 7.197, 0.528], [7.159, 8.764, 8.229], [6.896, 7.939, 4.63], [5.57, 1.754, 4.656], [8.598, 3.757, 2.395], [1.936, 1.565, 2.786], [7.647, 5.92, 0.987], [8.408, 4.373, 8.228], [4.654, 5.189, 3.571], [9.03, 5.841, 1.214], [4.436, 7.825, 4.442], [0.211, 6.825, 0.551], [1.424, 9.276, 9.613], [7.153, 0.392, 0.9], [9.401, 3.844, 5.466], [2.734, 7.684, 7.269], [7.858, 7.566, 8.837], [8.037, 6.722, 7.52], [6.794, 4.866, 1.138], [4.692, 5.505, 7.255], [6.724, 0.277, 9.097], [7.939, 1.806, 3.758], [4.846, 3.914, 2.989], [9.243, 0.192, 7.946], [5.227, 6.183, 9.445], [9.19, 7.949, 3.946], [9.246, 7.782, 9.321], [2.886, 8.954, 1.737], [1.763, 3.718, 3.933], [2.072, 4.393, 0.332], [5.499, 2.12, 6.149], [5.77, 5.932, 3.843], [4.11, 7.783, 7.851], [6.223, 3.345, 2.908], [1.74, 8.893, 5.357], [8.053, 0.485, 4.14], [2.359, 9.023, 6.683], [6.852, 9.324, 4.356], [2.508, 2.891, 3.087], [2.43, 3.493, 8.831], [6.62, 2.376, 3.798], [1.655, 6.905, 0.68], [5.664, 4.909, 0.158], [7.216, 3.882, 2.062], [0.456, 1.632, 2.385], [8.167, 9.137, 7.133], [0.403, 3.348, 4.348], [3.377, 5.7, 3.997], [5.099, 4.196, 7.529], [1.759, 1.111, 0.377], [8.572, 7.787, 6.532], [5.873, 2.529, 9.324], [2.48, 5.817, 0.617], [0.888, 7.342, 3.783], [3.958, 0.334, 1.448], [1.959, 7.76, 4.506], [5.718, 7.211, 4.378], [2.578, 0.837, 1.641], [3.826, 3.056, 2.674], [5.759, 1.172, 7.109], [5.648, 0.328, 4.42], [0.482, 1.829, 0.882], [8.623, 3.04, 7.62], [8.277, 5.847, 5.061], [4.648, 6.463, 8.217]], "H": [[4.916, 3.985, 5.465], [0.496, 2.867, 0.61], [9.205, 1.428, 0.446], [2.015, 7.379, 8.02], [0.986, 4.46, 0.177], [5.905, 0.184, 6.717], [1.268, 3.741, 7.103], [6.5, 9.5, 1.61], [7.342, 4.539, 8.28], [6.709, 5.543, 3.519], [4.174, 2.235, 2.089], [2.729, 6.919, 6.503], [4.392, 5.747, 6.246], [1.595, 5.51, 4.912], [7.048, 6.388, 7.197], [3.515, 5.969, 0.865], [2.373, 5.076, 7.411], [8.713, 0.944, 8.515], [3.581, 0.142, 4.155], [2.209, 3.839, 1.258], [4.734, 8.198, 7.059], [2.927, 3.517, 6.753], [8.141, 9.579, 1.044], [4.181, 9.5, 5.703], [4.605, 2.097, 4.29], [0.319, 0.768, 7.356], [8.467, 5.498, 4.051], [3.509, 1.643, 8.806], [0.31, 5.846, 7.944], [5.275, 2.269, 0.579], [0.083, 0.619, 2.52], [7.373, 3.478, 5.979], [7.939, 2.348, 8.083], [0.005, 2.675, 7.819], [1.013, 6.582, 3.036], [3.195, 0.106, 6.764], [6.292, 8.342, 7.732], [4.366, 0.388, 0.45], [7.205, 1.412, 1.259], [2.017, 0.973, 3.696], [4.689, 0.448, 2.236], [7.591, 7.894, 1.245], [4.11, 8.505, 8.661], [5.434, 7.127, 1.735], [8.327, 2.034, 5.786], [7.778, 0.224, 6.418], [7.33, 5.416, 5.381], [8.75, 4.347, 9.252], [0.682, 1.118, 5.54], [0.044, 7.726, 6.569], [8.629, 7.787, 3.02], [1.631, 9.48, 7.318], [0.63, 5.843, 5.841], [5.277, 8.236, 0.379], [0.864, 4.692, 2.286], [2.939, 8.486, 2.695], [2.052, 1.676, 7.936], [6.852, 2.717, 0.149]]}}, "structure_relaxed_by_dft": {"cubic_cell_side_angstrom": 9.62, "positions_angstrom": {"C": [[2.469, 4.015, 7.648], [8.193, 7.35, 5.052], [4.836, 3.746, 8.949], [3.28, 7.079, 4.369], [0.284, 8.943, 8.889], [9.124, 2.579, 3.186], [2.224, 4.956, 4.281], [0.702, 0.168, 5.008], [2.716, 1.96, 8.963], [4.415, 9.246, 4.737], [5.264, 3.482, 6.389], [9.436, 4.689, 1.836], [9.334, 5.241, 5.985], [5.629, 7.284, 0.66], [8.341, 3.012, 6.102], [8.939, 5.505, 7.47], [2.043, 8.325, 0.75], [9.25, 9.385, 4.241], [5.894, 1.277, 8.493], [7.122, 7.186, 0.466], [7.147, 8.783, 8.184], [6.89, 7.932, 4.618], [5.56, 1.769, 4.663], [8.567, 3.725, 2.297], [1.915, 1.545, 2.794], [7.597, 5.89, 0.906], [8.299, 4.342, 8.19], [4.643, 5.182, 3.589], [8.991, 5.8, 1.105], [4.441, 7.817, 4.463], [0.208, 6.805, 0.497], [1.44, 9.302, 9.613], [7.207, 0.48, 0.83], [9.378, 3.816, 5.431], [2.679, 7.685, 7.278], [7.84, 7.58, 8.799], [8.019, 6.725, 7.495], [6.704, 4.842, 1.071], [4.793, 5.572, 7.249], [6.682, 0.305, 9.056], [7.916, 1.804, 3.729], [4.825, 3.906, 2.963], [9.241, 0.219, 7.921], [5.066, 6.148, 9.53], [9.192, 7.952, 3.894], [9.244, 7.804, 9.29], [2.879, 8.931, 1.778], [1.712, 3.736, 3.865], [2.348, 4.452, 0.424], [5.497, 2.115, 6.154], [5.763, 5.923, 3.813], [4.051, 7.789, 7.874], [6.208, 3.335, 2.868], [1.712, 8.893, 5.355], [8.037, 0.485, 4.109], [2.327, 9.026, 6.68], [6.836, 9.327, 4.354], [2.478, 2.88, 3.079], [3.135, 3.567, 8.976], [6.606, 2.388, 3.787], [1.636, 6.92, 0.715], [5.43, 4.88, 0.273], [7.174, 3.858, 1.989], [0.454, 1.632, 2.321], [8.171, 9.148, 7.106], [0.356, 3.354, 4.28], [3.376, 5.682, 4.04], [5.084, 4.218, 7.521], [1.86, 1.131, 0.386], [8.584, 7.786, 6.506], [5.621, 2.495, 9.337], [2.565, 5.881, 0.841], [0.885, 7.322, 3.783], [3.995, 0.255, 1.539], [1.949, 7.733, 4.522], [5.722, 7.208, 4.35], [2.611, 0.803, 1.691], [3.83, 3.018, 2.73], [5.67, 1.156, 7.089], [5.632, 0.333, 4.427], [0.601, 1.909, 0.834], [8.571, 3.019, 7.588], [8.269, 5.831, 5.042], [4.576, 6.464, 8.238]], "H": [[5.202, 4.072, 5.48], [0.716, 2.964, 0.643], [9.329, 1.614, 0.298], [1.946, 7.381, 8.024], [1.333, 4.438, 0.027], [5.867, 0.176, 6.693], [1.414, 3.757, 7.716], [6.541, 0.067, 1.594], [7.221, 4.501, 8.205], [6.696, 5.536, 3.463], [4.195, 2.146, 2.226], [2.688, 6.904, 6.519], [4.664, 5.867, 6.215], [1.527, 5.528, 4.834], [7.02, 6.416, 7.164], [3.49, 6.137, 1.333], [2.526, 5.089, 7.494], [8.72, 0.975, 8.49], [3.528, 0.119, 4.313], [2.337, 3.847, 1.34], [4.687, 8.209, 7.093], [2.868, 3.506, 6.767], [8.174, 9.617, 0.956], [4.262, 9.417, 5.807], [4.588, 2.113, 4.311], [0.316, 0.79, 7.318], [8.457, 5.486, 4.025], [3.632, 1.398, 8.786], [0.254, 5.767, 7.976], [5.24, 2.167, 0.685], [0.053, 0.618, 2.399], [7.353, 3.438, 5.93], [7.88, 2.308, 8.026], [9.583, 2.687, 7.818], [0.986, 6.527, 3.061], [3.192, 0.085, 6.713], [6.276, 8.35, 7.697], [4.42, 0.315, 0.546], [7.329, 1.532, 1.09], [1.948, 0.981, 3.728], [4.721, 0.334, 2.343], [7.54, 7.873, 1.207], [4.031, 8.508, 8.691], [5.437, 7.208, 1.735], [8.327, 1.991, 5.76], [7.775, 0.228, 6.381], [7.312, 5.409, 5.351], [8.632, 4.301, 9.218], [0.679, 1.141, 5.489], [0.053, 7.709, 6.566], [8.648, 7.77, 2.964], [1.648, 9.536, 7.335], [0.624, 5.814, 5.874], [5.252, 8.236, 0.322], [0.856, 4.623, 2.09], [2.871, 8.46, 2.739], [2.169, 1.862, 8.022], [6.618, 2.869, 9.577]]}}, "run_times": ["melt and quenches on learned NEPs in LAMMPS, and an anneal on PET-MAD-S 1.6, 6 runs (141 to 142 atoms): 5,806 to 9,908 s each on 4 vCPUs (AMD EPYC, Intel Xeon).", "r²SCAN+rVV10 relaxation in VASP, 5 runs (141 to 142 atoms): 547 to 2,026 s each on 16 vCPUs (AMD EPYC).", "r²SCAN response to a field in VASP, with no result, 2 runs: 51 to 62 s each on 16 vCPUs (AMD EPYC).", "r²SCAN+rVV10 elastic constants in VASP, 5 runs (141 to 142 atoms): 725 to 1,392 s each on 16 vCPUs (AMD EPYC).", "HSE06 levels in VASP, 3 runs (141 to 142 atoms): 95 to 438 s each on 16 vCPUs (AMD EPYC).", "r²SCAN optical spectrum in VASP, 3 runs (141 to 142 atoms): 394 to 512 s each on 16 vCPUs (AMD EPYC).", "r²SCAN response to a field in VASP (142 atoms): 2,065 s on 16 vCPUs (AMD EPYC).", "r²SCAN+rVV10 force constants in VASP (142 atoms): 417 s on 16 vCPUs (Intel Xeon)."]}